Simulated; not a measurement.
{"formula": "AgCrO3F", "space_group": "C2/m", "property": "relaxed structure and formation energy", "method": {"name": "r²SCAN+rVV10", "program": "dft", "known_error": "On layered crystals in our tests, it missed measured formation enthalpies by 0.08 eV per atom and volumes by 1.9% on average. Its competing phases and elements may have used any of our builds. Put on one zero, their energies agreed within 0.13 meV per atom in nine of ten, but about one magnetic run in fifty ended in another state."}, "notes": ["The hull is built from a list of measured and predicted phases of these elements, in the same method. Most of those were relaxed by a learned potential and then loosely by DFT, which in a few left the potential's cell as it was.", "In our tests the cohesive energies of 22 transition metals missed by 0.4 eV per atom on average, and a compound carries its elements' errors in proportion.", "A label such as O1 counts that element's sites, in the structure's order.", "Our list of phases has no other structure of this formula, so none was compared.", "The gap in r²SCAN+rVV10 is typically 20 to 30% too narrow, by our tests."], "caution": "Some of these results are doubtful; see the notes after them.", "values": {"formation_energy_eV_per_atom": -1.566, "energy_above_hull_meV_per_atom": 31, "cohesive_energy_eV_per_atom": 4.29, "band_gap_eV": 1.55, "gap_is_direct": false, "least_direct_gap_eV": 1.64, "density_g_per_cm3": 4.58, "volume_Å3_per_atom": 13.71, "magnetic_order": "none", "dimensions_of_bonding": 2, "is_polar": false, "nearest_neighbours_Å": {"Cr–O": 1.61, "Cr–F": 1.76, "Ag–O": 2.2}, "neighbours": {"Ag": "4 O (2 at 2.20 and 2 at 2.37 Å) and 2 F at 2.82 Å", "Cr": "3 O (2 at 1.61 and 1 at 1.62 Å) and 1 F at 1.76 Å [CrO₃F tetrahedron, angles 107 to 113°]", "O1": "1 Cr at 1.62 Å and 2 Ag at 2.37 Å", "O2": "1 Cr at 1.61 Å and 1 Ag at 2.20 Å (Cr–O–Ag 141°)", "F": "1 Cr at 1.76 Å and 2 Ag at 2.82 Å"}, "shortest_distances_of_other_pairs_Å": {"Ag–Cr": 3.52, "Ag–Ag": 3.55, "Cr–Cr": 3.93}, "lowest_mixture_of_other_formulas": [{"formula": "Ag2CrO4", "space_group": "Fd-3m", "share_of_atoms": 0.389, "formation_energy_eV_per_atom": -1.197, "structure_is_by_analogy": true}, {"formula": "Ag2Cr2O7", "space_group": "P-1", "share_of_atoms": 0.306, "formation_energy_eV_per_atom": -1.404, "structure_is_from": "the Materials Project"}, {"formula": "CrF3", "space_group": "R-3c", "share_of_atoms": 0.222, "formation_energy_eV_per_atom": -3.133, "structure_is_from": "the Materials Project"}, {"formula": "O2", "space_group": "C2/m", "share_of_atoms": 0.083, "formation_energy_eV_per_atom": -0.068, "structure_is_from": "the Materials Project"}], "energy_above_that_mixture_meV_per_atom": 31}, "structure": {"cell": {"a": 9.039, "b": 7.572, "c": 4.837, "beta": 96.43}, "sites": [["Ag", "4g", 0, 0.2346, 0], ["Cr", "4i", 0.2793, 0, 0.4132], ["O", "4i", 0.1066, 0, 0.281], ["O", "8j", 0.1391, 0.3258, 0.6843], ["F", "4i", 0.3018, 0, 0.779]], "relaxed_in": "r²SCAN+rVV10", "before_relaxation": {"source": "a calculated one from the Open Quantum Materials Database", "space_group": "C2/m", "cell": {"a": 8.687, "b": 7.632, "c": 4.705, "beta": 95.79}, "sites": [["Ag", "4g", 0, 0.2404, 0], ["Cr", "4i", 0.2712, 0, 0.4265], ["O", "4i", 0.0923, 0, 0.278], ["O", "8j", 0.1398, 0.3253, 0.6698], ["F", "4i", 0.287, 0, 0.8067]]}}, "notes_on_the_results": {"notes": ["DFT reaches this structure both by itself and after a learned potential has taken the relaxation's first steps. Its relaxation looked for no distortion of lower symmetry, except any that an order of spins or orbitals brings. A separate calculation of its harmonic phonons, in the same method, gave an imaginary mode. That may mean that the crystal would distort at 0 K. These values are for the structure as given.", "Through its 4 O and 2 F, Ag shares edges with 2 Ag, and corners with 6 Cr. Through its 3 O and 1 F, Cr shares corners with 6 Ag.", "The strongest bonds, judged by their lengths, form layers, and the shortest contact between those is Ag–F at 2.82 Å. The longer bonds between the layers would make it count as three-dimensional if all were about 0.1 Å shorter, so calling it layered says little about how firmly the layers hold.", "The formation energy is relative to fcc Ag, antiferromagnetic bcc Cr, O₂ molecules and F₂ molecules.", "The Ag₂CrO₄ in the mixture lies 9 meV per atom below a measured form, which is in space group Pnma (COD 1509782).", "No moments survive from a start with parallel spins.", "The band gap is indirect, from a point near k = (0.76, 0, 0.16) to the zone-boundary point k = (0, 0, 0.5). The least direct gap lies at the zone-boundary point k = (1, 0, −0.5). Here k is in the reciprocal axes of the conventional cell."]}, "run_times": {"relaxation_and_ground_state": ["The learned potential PET-OMat, first guess at the structure, which DFT may not use (12 atoms): 9 s on 4 vCPUs (Intel Xeon).", "r²SCAN+rVV10 single point, 2 runs (12 atoms, spin-polarised): 8 s (48 k-points) and 8 s (64 k-points) on 4 vCPUs (AMD EPYC).", "r²SCAN+rVV10 relaxation, 4 runs (12 atoms): from 7 s (240 k-points, 2 steps) to 18 s (48 k-points, 11 steps) on 16 vCPUs, summing to 47 s.", "r²SCAN+rVV10 relaxation (12 atoms, 36 k-points, 6 steps): 8 s on 4 vCPUs (AMD EPYC).", "r²SCAN+rVV10 single point with band energies (12 atoms, 60 k-points, bands at 127 k-points): 5 s on 16 vCPUs (AMD EPYC).", "r²SCAN+rVV10 single point with band energies, 2 runs (12 atoms, 60 k-points): 6 s (bands at 40 k-points) and 6 s (bands at 30 k-points) on 4 vCPUs (AMD EPYC).", "Together these used 17 vCPU-minutes."]}}